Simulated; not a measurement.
{"formula": "FeOCl", "space_group": "Pmmn", "property": "lattice thermal conductivity", "of": {"temperature_K": 300}, "method": {"name": "the phonons' Boltzmann equation with three-phonon, four-phonon and isotope scattering but none by spins, and wave-like tunnelling between branches, on forces from r²SCAN+U+rVV10", "program": "The DFT code, phono3py 4.13 and FourPhonon 1.3, with our own scripts for the force constants", "known_error": "In our test of r²SCAN+rVV10 near 300 K on 14 crystals of layers or chains, and none of molecules, it was typically a factor of 1.4 from the measured value, and mostly too high. None of those was a metal or a magnet, or held hydrogen."}, "notes": ["The conductivity is a mean over directions, for the perfect lattice as it is at 0 K, whether or not that survives to this temperature.", "The force constants were fitted to the forces in 76 randomly displaced supercells, with Born charges found by perturbation theory with PBEsol+U, on the crystal as relaxed in that, with a U of 3.5 eV on Fe.", "Across weak bonds the value is the least sure: in three layered crystals, other random supercells moved it by 11 to 24%, and the ratio of the best direction to the worst by up to 37%.", "The strongest bonds set the cubic forces' share, which says little of a loosely held atom.", "The carriers' medians are weighted by the heat that each mode carries, and that of the free path needn't be the product of the other two. These medians follow whichever modes still carry the heat, so more scattering can raise them.", "The carriers' speed along a direction is only its part that way, and the figures that name no direction are of the mean.", "Branches are counted from the lowest at each wavevector.", "The phonons' mesh has 1,995 wavevectors, and a listed mode's share of the heat is that of all its equivalent wavevectors together. The modes nearest Γ also stand for the longer waves that the mesh misses, so their shares, and those of the lowest frequencies, depend on the mesh.", "Tunnelling between branches is in the conductivity, and is left out of the shares of the heat and of the medians.", "The grains' walls are taken to scatter every phonon. The values by axis within one grain include tunnelling.", "The heat capacity and the diffusivity too are the vibrations' alone.", "Wavevectors q are in the reciprocal axes of the conventional cell.", "The remaining notes are on the crystal's structure and ground state.", "In our tests on oxides, the gap in r²SCAN with a U missed measured ones by 0.5 eV on average, and was about as often too wide as too narrow.", "r²SCAN+U+rVV10 can choose the wrong magnetic order, or give one to a crystal that really has none."], "caution": "The crystal's structure or ground state is in some doubt; see the notes after the results.", "structure": {"origin_choice": 2, "cell": {"a": 3.297, "b": 3.779, "c": 7.9}, "sites": [["Fe", "2a", 0.25, 0.25, 0.1155], ["O", "2b", 0.25, 0.75, 0.048], ["Cl", "2b", 0.25, 0.75, 0.668]], "relaxed_in": "r²SCAN+U+rVV10 (U = 2.5 eV on Fe)", "starting_structure": "a measured one from the Crystallography Open Database"}, "values": {"conductivity_W_per_m_K": 9.8, "conductivity_by_axis_W_per_m_K": {"a": 16, "b": 12, "c": 1.4}, "isotopically_pure_conductivity_W_per_m_K": 10, "conductivity_in_100_nm_grains_W_per_m_K": 5.8, "conductivity_by_axis_within_one_100_nm_grain_W_per_m_K": {"a": 9.0, "b": 7.7, "c": 0.66}, "frequency_below_which_heat_is_carried_in_100_nm_grains_cm-1": {"50%": 97, "90%": 320}, "percent_of_heat_by_the_lowest_three_branches_in_100_nm_grains": 57, "lattice_thermal_diffusivity_mm2_per_s": 4.6, "isochoric_heat_capacity_MJ_per_m3_K": 2.11, "heat_carriers": {"median_free_path_nm": 53, "median_speed_km_per_s": 3.1, "median_lifetime_ps": 14, "percent_of_heat_capacity_that_carries_half_the_heat": 0.99}, "heat_carriers_along_the_best_direction": {"median_speed_km_per_s": 3.1, "median_lifetime_ps": 14, "percent_of_heat_capacity_that_carries_half_the_heat": 0.48}, "heat_carriers_along_the_worst_direction": {"median_speed_km_per_s": 1.8, "median_lifetime_ps": 68, "percent_of_heat_capacity_that_carries_half_the_heat": 0.05}, "frequency_below_which_heat_is_carried_cm-1": {"50%": 58, "90%": 250}, "percent_of_heat_by_frequency_cm-1": {"0 to 50": 43, "50 to 100": 27, "100 to 150": 13, "150 to 200": 3, "200 to 250": 4, "250 to 300": 3, "300 to 350": 2, "over 350": 5}, "percent_of_heat_by_branch": {"1": 17, "2": 28, "3": 27, "4": 5, "5": 5, "6": 2, "7 to 18": 14}, "modes_that_carry_the_most_heat": [{"branch": 2, "at": "q = (1/19, 0, 0)", "equivalent_wavevectors": 2, "frequency_cm-1": 21, "speed_km_per_s": 3.9, "lifetime_ps": 510, "percent_of_heat": 5.9}, {"branch": 2, "at": "q = (0, 1/15, 0)", "equivalent_wavevectors": 2, "frequency_cm-1": 23, "speed_km_per_s": 3.8, "lifetime_ps": 330, "percent_of_heat": 4.0}, {"branch": 3, "at": "q = (1/19, 1/15, 1/7)", "equivalent_wavevectors": 8, "frequency_cm-1": 55, "speed_km_per_s": 5.8, "lifetime_ps": 31, "percent_of_heat": 2.7}, {"branch": 3, "at": "q = (1/19, 0, 1/7)", "equivalent_wavevectors": 4, "frequency_cm-1": 38, "speed_km_per_s": 6.1, "lifetime_ps": 50, "percent_of_heat": 2.7}, {"branch": 2, "at": "q = (1/19, 0, 1/7)", "equivalent_wavevectors": 4, "frequency_cm-1": 24, "speed_km_per_s": 3.6, "lifetime_ps": 140, "percent_of_heat": 2.6}, {"branch": 3, "at": "q = (1/19, 0, 0)", "equivalent_wavevectors": 2, "frequency_cm-1": 36, "speed_km_per_s": 6.6, "lifetime_ps": 80, "percent_of_heat": 2.6}, {"branch": 3, "at": "q = (1/19, 1/15, 0)", "equivalent_wavevectors": 4, "frequency_cm-1": 53, "speed_km_per_s": 6.0, "lifetime_ps": 38, "percent_of_heat": 1.9}, {"branch": 2, "at": "q = (0, 1/15, 1/7)", "equivalent_wavevectors": 4, "frequency_cm-1": 26, "speed_km_per_s": 3.5, "lifetime_ps": 100, "percent_of_heat": 1.8}], "heat_capacity_weighted_anharmonic_linewidth_percent_of_frequency": 2.2, "cubic_forces_at_classical_thermal_displacements_percent_of_harmonic": 16, "four_phonon_percent_of_heat_carrying_phonons_scattering": 15, "tunnelling_percent_of_conductivity": 1}, "ground_state": {"method": "r²SCAN+U+rVV10", "program": "dft", "energy_above_hull_meV_per_atom": 1, "magnetic_order": "antiferromagnetic"}, "notes_on_the_results": {"notes": ["The forces are those of the antiferromagnetic state that was calculated, at 0 K. Its spins then have less symmetry than the crystal, so the fit averages the force constants over their domains, and misses the harmonic forces by 2.0%. Heat that the spins carry is left out, and so is their scattering of phonons. That scattering would lower the lattice's part, above all where the spins are disordered. In our test at 300 K, MnF₂, MnO and MnTe, and NiO and Fe₂O₃ with a U, came out at 0.7 to 1.4 times their measured conductivities, but Cr₂O₃ at 3.4 times.", "The conductivity would be 23% higher without four-phonon scattering, and 3% lower in the relaxation-time approximation.", "Our own correction for the longest sound waves, which phono3py's mesh samples poorly, gives 12% of the conductivity.", "By the fitted force constants, the lowest optical mode at Γ is 97 cm⁻¹, moving the atoms mostly along b, with 99% of its kinetic energy on Cl; and the lowest mode of the waves that double the cell, at q = (0, 0, 1/2), is 28 cm⁻¹, with 57% of its kinetic energy on Fe, 27% on Cl and 16% on O. Under 40 cm⁻¹ the fit can be off by tens of cm⁻¹, and can hide a weak instability. A mode can be low because its atoms are heavy, so these shares needn't show which atom is held most loosely.", "A separate calculation of its harmonic spectrum, by frozen waves, found no imaginary mode at its own wavevectors.", "The remaining notes are on the crystal's structure and ground state.", "In its magnetic order, a distortion strains the crystal by up to 0.3%, which is averaged out in the structure that is given."]}, "run_times": {"this_property": ["Drawing of randomly displaced supercells: 1 s on 4 vCPUs (AMD EPYC).", "r²SCAN+U+rVV10 single point, 80 runs (spin-polarised): from 10 s (48 atoms, 4 k-points) to 35 s (60 atoms, 12 k-points) on 16 vCPUs (AMD EPYC), summing to 24 min.", "PBEsol+U single point (12 atoms, 63 k-points, spin-polarised): 10 s on 4 vCPUs (AMD EPYC).", "PBEsol+U relaxation, 2 runs (12 atoms, spin-polarised): 10 s (192 k-points, 2 steps) and 12 s (63 k-points, 9 steps) on 16 vCPUs (AMD EPYC).", "PBEsol+U single point with band energies, 2 runs (12 atoms, 192 k-points, spin-polarised): 10 s (bands at 48 k-points) and 14 s (bands at 110 k-points) on 16 vCPUs (AMD EPYC).", "PBEsol+U DFPT permittivity and Born charges with their ground state (12 atoms, 72 k-points, further k-points of its own for the field's response, spin-polarised): 40 s on 16 vCPUs (AMD EPYC).", "phono3py and FourPhonon, phonon Boltzmann transport with three-phonon scattering and randomly sampled four-phonon processes, after a fit of force constants to given forces (6 atoms, 1,995 three-phonon q-points): 3.7 min on 16 vCPUs (AMD EPYC).", "Together these used 7.7 vCPU-hours."]}}